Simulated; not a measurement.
{"formula": "Nd2Tc2O7", "space_group": "Fd-3m", "property": "magnetic ground state among collinear orders", "method": {"name": "r²SCAN", "program": "our DFT code", "known_error": "On insulators without a U in our tests, it told rightly whether a magnet has a net moment or is an antiferromagnet in 124 of 135, missed measured ordered moments by 0.4 μB on average, and gave an order to 9 of 22 that really have none. Its competing phases and elements may have used one too. Put on one zero, their energies agreed within 0.13 meV per atom in nine of ten, but about one magnetic run in fifty ended in another state."}, "notes": ["The moments are spins alone, and a site's is that within a sphere whose radius is about 0.4 of its atom's shortest bond. That holds only a third to three quarters of a 4d or 5d ion's spin.", "A label such as O2 counts that element's sites, in the structure's order.", "Nd is calculated as trivalent, with its 4f electrons held in the core, so their moment and levels are left out. Its PAW file is pslibrary's, regenerated with an added f projector that was set by agreement with VASP."], "caution": "Some of these results are doubtful; see the notes after them.", "structure": {"origin_choice": 2, "cell": {"a": 10.449}, "sites": [["Nd", "16c", 0, 0, 0], ["Tc", "16d", 0.5, 0.5, 0.5], ["O", "8a", 0.125, 0.125, 0.125], ["O", "48f", 0.42, 0.125, 0.125]], "relaxed_in": "r²SCAN", "starting_structure": "a calculated one from the Materials Project"}, "values": {"magnetic_order_without_4f_moments": "antiferromagnetic", "kind_of_order_is_decided_in_this_method": true, "net_moment_without_4f_moments_μB_per_formula_unit": 0.0, "site_moments_without_4f_moments_μB": {"Tc": [1.71, -1.71], "O2": [0.09, -0.09, 0.0]}, "list_of_orders": [{"order": "the ground state's order (spins opposed in 2/3 of the Tc–Tc pairs at 3.70 Å and 1/3 at 6.41 Å)", "energy_meV_per_magnetic_atom": -56}, {"order": "spins opposed in 2/3 of the Tc–Tc pairs at 3.70 Å and 2/3 at 6.41 Å", "energy_meV_per_magnetic_atom": -50}, {"order": "spins opposed in half of the Tc–Tc pairs at 3.70 Å and half at 6.41 Å", "energy_meV_per_magnetic_atom": -38}, {"order": "spins opposed in 1/3 of the Tc–Tc pairs at 3.70 Å and 2/3 at 6.41 Å", "energy_meV_per_magnetic_atom": -34}, {"order": "parallel spins", "energy_meV_per_magnetic_atom": 0}]}, "ground_state": {"method": "r²SCAN", "program": "our DFT code", "energy_above_hull_meV_per_atom": 0}, "notes_on_the_results": {"notes": ["By their coarse meshes of k-points, the list's energies can be several meV off.", "Spins are opposed in 2/3 of the Tc–Tc pairs at 3.69 Å.", "This is the lowest state found from six collinear starts. The list's distances and energies, per Tc, are from rougher runs with fewer k-points, on the structure relaxed from parallel spins. With the two compared states relaxed and with the full k-points, this state lies 63 meV per Tc below parallel spins. The list leaves out the state without moments, which lies at +1094.", "In its magnetic order, a distortion shifts atoms by up to 0.03 Å, which is averaged out in the structure that is given.", "Without a U, the gap in r²SCAN of a compound with moments on an open d shell can be several times too narrow."]}}